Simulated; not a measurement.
{"formula": "Mn4ZnInC2", "space_group": "P-6m2", "property": "magnetic ground state among collinear orders", "method": {"name": "r²SCAN", "program": "dft", "known_error": "On metals of V to Ni other than oxides and halides in our tests, it told rightly whether a magnet has a net moment or is an antiferromagnet in 82 of 96, made strong magnets' net moments 14% too large on average, and gave moments to 13 of 22 that have no magnetic order. Its competing phases and elements may have used any of our builds. Put on one zero, their energies agreed within 0.13 meV per atom in nine of ten, but about one magnetic run in fifty ended in another state."}, "notes": ["The moments are spins alone, and a site's is that within a sphere whose radius is about 0.4 of its atom's shortest bond.", "A label such as Mn1 counts that element's sites, in the structure's order.", "Plain r²SCAN's moments in the antiferromagnetic metals that we tested were about right where the measured ones are large, but 1 to 2 μB too high where those are about 2 μB or less. Plain r²SCAN also gives moments, small or large, to many metals that have no magnetic order."], "caution": "Some of these results are doubtful; see the notes after them.", "structure": {"cell": {"a": 2.95, "c": 12.952}, "sites": [["Mn", "2g", 0, 0, 0.3223], ["Mn", "2h", "1/3", "2/3", 0.1618], ["Zn", "1a", 0, 0, 0], ["In", "1d", "1/3", "2/3", 0.5], ["C", "2i", "2/3", "1/3", 0.2417]], "relaxed_in": "r²SCAN", "starting_structure": "a calculated one from the Open Quantum Materials Database"}, "values": {"magnetic_order": "antiferromagnetic", "kind_of_order_is_decided_in_this_method": true, "net_moment_μB_per_formula_unit": 0.0, "site_moments_μB": {"Mn1": [2.51, -2.51], "Mn2": [2.59, -2.59], "C": [0.3, -0.3]}, "list_of_orders": [{"order": "the ground state's order (spins opposed in none of the Mn1–Mn2 pairs at 2.69 Å, all of the Mn2–Mn2 pairs at 4.19 Å and all of the Mn1–Mn1 pairs at 4.62 Å)", "energy_meV_per_magnetic_atom": -14.9}, {"order": "spins opposed in none of the Mn1–Mn2 pairs at 2.69 Å, none of the Mn2–Mn2 pairs at 4.19 Å and all of the Mn1–Mn1 pairs at 4.62 Å", "energy_meV_per_magnetic_atom": -6.7}, {"order": "spins opposed in none of the Mn1–Mn2 pairs at 2.69 Å, all of the Mn2–Mn2 pairs at 4.19 Å and none of the Mn1–Mn1 pairs at 4.62 Å", "energy_meV_per_magnetic_atom": -4.1}, {"order": "parallel spins", "energy_meV_per_magnetic_atom": 0}, {"order": "spins opposed in all of the Mn1–Mn2 pairs at 2.69 Å, none of the Mn2–Mn2 pairs at 4.19 Å and all of the Mn1–Mn1 pairs at 4.62 Å", "energy_meV_per_magnetic_atom": 113}]}, "ground_state": {"method": "r²SCAN", "program": "dft", "energy_above_hull_meV_per_atom": 39}, "notes_on_the_results": {"notes": ["By their coarse meshes of k-points, the list's energies can be several meV off.", "Spins are parallel out to 3.99 Å, and opposed in all of the Mn2–Mn2 pairs at 4.19 Å and in all of the Mn1–Mn1 pairs at 4.60 Å. The spins form (001) layers 2.1 to 4.6 Å apart, two up and two down.", "This is the lowest state found from 24 collinear starts. The list's distances and energies, per Mn, are from rougher runs with fewer k-points, on the structure relaxed from parallel spins. With the two compared states relaxed and with the full k-points, this state lies 14.4 meV per Mn below parallel spins. The list leaves out further states, from +57 up."]}}